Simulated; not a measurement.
{"formula": "Ca3InN3", "space_group": "Cmcm", "property": "electronic permittivity and Born charges", "method": {"name": "HSE06 perturbation theory, with the ions held, on the structure from r²SCAN", "program": "dft", "known_error": "In our tests of HSE06 on 19 crystals without moments, the electronic permittivity was typically 2% from the measured one, and at worst 35% too low."}, "notes": ["The indices and the reflectance, at normal incidence, hold well below the gap and above the vibrations, and the polarisability is by Clausius and Mossotti's relation. A single permittivity is a mean over directions, and the single index and the reflectance follow from the mean electronic permittivity. The principal indices are listed lowest first, and the birefringence is their spread.", "Tensors have x along a and y in the plane of a and b, and a Born tensor is that of the atom at its site's listed position, with a row for each direction of the field. An element's sites are numbered in the structure's order.", "The structure's stability wasn't tested in HSE06."], "caution": "Some of these results are doubtful; see the notes after them.", "values": {"electronic_permittivity": 6.21, "refractive_index": 2.49, "principal_refractive_indices": [2.227, 2.483, 2.741], "birefringence": 0.514, "reflectance_below_the_gap": 0.183, "electronic_polarisability_Å3_per_formula_unit": 18.1, "electronic_permittivity_tensor": [[7.52, 0, 0], [0, 6.17, 0], [0, 0, 4.96]], "born_charges_e": [{"site": "Ca1", "mean": 2.59, "tensor": [[3.34, 0, 0], [0, 2.18, 0], [0, 0, 2.25]]}, {"site": "Ca2", "mean": 2.15, "tensor": [[1.93, -0.57, 0], [-0.11, 2.27, 0], [0, 0, 2.24]]}, {"site": "In", "mean": 1.65, "tensor": [[2.74, 0, 0], [0, 2.3, 0], [0, 0, -0.09]]}, {"site": "N1", "mean": -3.13, "tensor": [[-3.53, 0, 0], [0, -3.66, 0], [0, 0, -2.19]]}, {"site": "N2", "mean": -2.71, "tensor": [[-3.2, 0.1, 0], [0.82, -2.68, 0], [0, 0, -2.23]]}]}, "structure": {"cell": {"a": 9.132, "b": 10.407, "c": 5.031}, "sites": [["Ca", "4c", 0, 0.1026, 0.25], ["Ca", "8g", 0.2464, 0.3791, 0.25], ["In", "4c", 0, 0.6707, 0.25], ["N", "4c", 0, 0.881, 0.25], ["N", "8g", 0.2227, 0.6233, 0.25]], "relaxed_in": "r²SCAN", "starting_structure": "a calculated one from the Open Quantum Materials Database"}, "ground_state": {"method": "r²SCAN", "program": "dft", "energy_above_hull_meV_per_atom": 57, "magnetic_order": "none"}, "notes_on_the_results": {"notes": ["Where the gap without exact exchange is narrow or closed, as it is here, HSE06's electronic permittivity can be far off.", "The remaining notes are on the crystal's structure and ground state.", "In r²SCAN, a gap as narrow as this crystal's is often half the real one, or less."]}, "run_times": {"this_property": ["HSE06 single point (14 atoms, 48 k-points): 27 s on 16 vCPUs (Intel Xeon).", "HSE06 DFPT permittivity and Born charges with their ground state (14 atoms, 48 k-points, 288-point k-mesh for the field's response in a reduced basis, 640-point k-mesh for the sum of the electric susceptibility, 12-point k-mesh for the exact exchange in that response): 30 min on 32 vCPUs (Intel Xeon).", "Together these used 16 vCPU-hours."]}}